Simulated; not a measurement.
{"material": "amorphous SiO₂/largely crystalline HfO₂ with an oxide layer of 75% Y and 25% B", "family": "dipole layers between amorphous silica and largely crystalline hafnia", "design": {"dopant": "Y", "codopant": "B", "share": 25}, "added_cations_1e14_per_cm2": {"B": 1.81, "Y": 5.44}, "method": "Learned potentials made this structure. NEP89 quenched the two films, and PET-MAD relaxed them, and then, with every mass set to 25 u, melted the middle of the stack at 5000 K, held it at 3200 K for 4.5 ps, cooled it to 1400 K in 9 ps and then to 100 K, and relaxed it. r²SCAN at 500 eV (PAW, Γ point, dipole correction) then relaxed it for up to 12 steps, towards 0.12 eV/Å. Atoms tagged 0 stayed where the potentials put them, and those tagged 2 moved as one body. The undoped stacks' and crystalline oxides' values were calculated beforehand in the DFT code, with the same PAW files. A threshold shift is the vacuum step of a blank, which is the same stack with a layer of HfO₂, less this stack's.", "check_against_measurements": "This method missed its check: for six elements, differences between mean shifts were 0.32 V off, where 0.25 was allowed and predicting no change gives 0.44. That supports a large change's direction, and not its size. The other quantities are unchecked. No measured shift was compared for B. Measured with Y alone, in other stacks: −0.14 V for 0.1 nm of its oxide, and −0.22 V for 0.7 nm (Zheng et al., IEEE Transactions on Electron Devices, 2022).", "limits": "There is no silicon channel, gate metal or fixed charge, and the layer was put at the interface by hand. The potentials have no explicit long-range electrostatics. PET-MAD's energies favour large dipoles more than r²SCAN's do, so it probably exaggerates differences between layers. The slab's free faces can set its gap. The melt's height is fixed by an assumed volume for each oxide, which the added thickness mostly repeats.", "note": "This is one small glass. Its step scatters from glass to glass by 0.6 to 1.2 V, depending on the layer, so only the mean of many is a prediction. A state's shares are as the DFT code divides it among the atoms, and another division would give other shares.", "zero_of_the_shifts": "The blank only adds HfO₂ to HfO₂, which should shift nothing, yet its vacuum step lies 0.26 ± 0.05 V from that of the stack with no layer, for an unknown cause. So the zero of these shifts is unsure by about that much, and those from the blank were mostly more negative than the measured ones.", "threshold_shift_of_all_cells_V": {"mean": -0.289, "standard_error": 0.069, "cells": 127, "mean_from_the_stack_with_no_layer": -0.021}, "r2SCAN": {"vacuum_step_hafnia_less_silica_eV": -0.301, "slab_gap_eV": 4.106, "highest_filled_state_shares": {"Si": 0.0, "O": 0.95, "Hf": 0.05, "B": 0.0, "Y": 0.0}, "lowest_empty_state_shares": {"Si": 0.15, "O": 0.68, "Hf": 0.04, "B": 0.0, "Y": 0.12}, "threshold_shift_V": -1.299, "largest_force_left_eV_per_angstrom": 0.115, "dopants": {"B": {"effective_coordination_number": 2.97, "oxygen_bond_angstrom": 1.375, "share_of_its_oxygens_on_Si": 0.17, "share_of_its_oxygens_on_Hf": 0.5}, "Y": {"effective_coordination_number": 4.86, "oxygen_bond_angstrom": 2.241, "share_of_its_oxygens_on_Si": 0.38, "share_of_its_oxygens_on_Hf": 0.62}}, "Si_O_Si_bridges": 44, "oxygens_on_one_Si": 8, "O_O_bonds": 0}, "structure_from_the_learned_potentials": {"cell_angstrom": [10.5, 10.5, 29.0], "elements": "Si Si Si Si O Si O O O O O O O O Si O Si O O O O Si Si O Si O Si Si O Si O Si O O Si O O Si Si O Si O O O Si O Si O O O O O O O O Si O O O Si O O O O O O Si O O O Si O O O O Hf Hf Hf O O Hf O Hf O Hf O O Hf O O Hf Hf O O Hf Hf O O Hf Hf O O O O Hf O O Hf O Hf O O Hf O O O O O O O Hf O O O O Hf Hf O O O O O Hf Hf O O O O O O O O Hf Hf O O O B O O O Y O O Y Y Y O O Y B Y O O", "tags": "10110101010010101001100110010000001010010001110011011111001011010101111012222222211112211112212111111122111221212121221211121121221112221212222211111111111111111111", "positions_angstrom": [[4.837, 7.91, 15.64], [0.029, 0.477, 6.212], [5.365, 1.082, 10.99], [1.345, 1.176, 9.891], [0.359, 4.674, 5.572], [9.578, 2.768, 11.064], [9.82, 3.483, 7.595], [9.226, 1.261, 11.599], [0.684, 6.24, 7.782], [3.747, 8.789, 16.486], [0.181, 1.954, 5.56], [3.672, 9.9, 7.864], [9.928, 7.643, 9.937], [10.15, 7.222, 5.583], [4.582, 3.866, 9.518], [7.643, 7.976, 5.661], [10.298, 6.231, 9.154], [6.54, 6.491, 7.459], [8.519, 3.264, 5.292], [4.9, 10.411, 10.019], [5.881, 7.104, 16.63], [5.299, 6.483, 8.471], [2.772, 0.63, 7.262], [4.558, 0.965, 12.428], [8.332, 0.012, 11.19], [7.267, 3.893, 7.514], [9.726, 9.904, 8.733], [2.125, 5.162, 11.079], [4.418, 3.445, 7.963], [9.18, 8.419, 6.088], [9.658, 9.838, 5.412], [4.358, 3.107, 6.393], [4.987, 6.878, 5.381], [2.139, 1.494, 8.49], [2.965, 0.39, 12.569], [1.559, 10.446, 6.42], [3.08, 9.246, 12.517], [0.732, 6.16, 6.152], [6.57, 6.749, 5.871], [5.124, 7.954, 9.151], [3.713, 6.039, 6.043], [9.44, 8.628, 7.707], [3.912, 6.239, 7.647], [5.266, 2.572, 10.345], [4.104, 9.213, 9.259], [2.784, 6.64, 11.444], [8.556, 4.02, 8.469], [9.779, 0.637, 7.656], [6.816, 0.546, 11.638], [9.044, 6.621, 12.267], [2.232, 6.563, 5.65], [0.474, 2.486, 10.262], [5.493, 5.245, 9.544], [8.806, 9.179, 12.002], [8.491, 3.246, 9.908], [9.747, 7.84, 11.566], [7.074, 5.351, 5.221], [8.817, 5.601, 8.792], [9.548, 3.678, 12.384], [9.993, 3.36, 5.983], [0.745, 5.431, 10.212], [2.308, 0.913, 11.172], [3.708, 4.437, 5.695], [0.495, 10.269, 9.687], [3.584, 1.677, 6.304], [1.858, 4.393, 12.427], [7.146, 3.866, 5.889], [3.168, 4.28, 10.165], [2.753, 8.763, 10.028], [8.374, 10.128, 9.627], [2.33, 8.191, 11.506], [5.812, 2.971, 5.659], [5.429, 0.247, 17.91], [0.718, 6.652, 23.726], [7.722, 6.652, 23.719], [4.222, 0.033, 22.249], [5.971, 2.698, 23.349], [7.721, 0.035, 22.25], [5.971, 4.168, 21.956], [9.473, 6.697, 21.764], [9.47, 2.698, 23.356], [5.643, 8.813, 14.569], [3.798, 9.452, 18.413], [3.102, 3.638, 15.268], [9.208, 1.861, 19.653], [5.972, 6.696, 21.764], [9.472, 4.169, 21.965], [0.937, 4.257, 18.458], [8.243, 0.435, 14.883], [4.281, 5.329, 20.136], [9.051, 1.918, 16.184], [7.722, 5.283, 22.246], [7.717, 3.846, 23.776], [4.76, 2.773, 19.531], [0.721, 5.285, 22.252], [9.193, 5.311, 16.395], [7.41, 2.837, 19.585], [9.554, 8.433, 19.276], [2.31, 1.608, 19.617], [6.025, 1.266, 19.666], [0.554, 5.418, 15.495], [6.03, 4.648, 14.22], [2.468, 1.449, 21.767], [2.47, 9.421, 21.965], [9.294, 6.542, 19.542], [5.078, 1.207, 15.764], [2.319, 2.866, 18.016], [0.719, 0.036, 22.252], [5.973, 1.446, 21.766], [5.929, 4.409, 19.295], [2.467, 6.7, 21.768], [0.588, 2.83, 19.894], [4.221, 5.284, 22.248], [5.57, 4.458, 17.38], [4.223, 6.65, 23.722], [8.494, 6.561, 15.005], [9.47, 9.42, 21.96], [4.222, 3.843, 23.775], [4.068, 0.267, 20.073], [5.972, 9.418, 21.959], [4.706, 4.778, 15.61], [7.827, 0.369, 20.131], [7.681, 5.435, 20.119], [0.72, 1.403, 23.727], [0.729, 5.589, 20.102], [0.291, 9.602, 18.338], [2.471, 2.697, 23.352], [10.408, 6.071, 17.851], [7.72, 9.094, 23.777], [0.718, 9.095, 23.777], [4.337, 7.929, 19.452], [0.461, 2.003, 15.575], [2.842, 6.672, 19.676], [2.47, 7.948, 23.353], [4.222, 9.092, 23.776], [0.721, 3.846, 23.779], [0.234, 8.788, 16.41], [7.721, 1.403, 23.726], [2.27, 0.301, 17.974], [4.22, 1.401, 23.721], [2.471, 4.17, 21.963], [9.47, 1.449, 21.77], [5.971, 7.946, 23.349], [9.47, 7.947, 23.35], [0.775, 8.25, 12.007], [0.754, 0.246, 20.073], [1.93, 8.262, 18.566], [5.902, 1.079, 16.87], [2.505, 5.629, 17.982], [9.641, 0.817, 17.92], [8.815, 3.721, 15.134], [8.914, 8.768, 15.215], [7.893, 6.418, 17.731], [3.849, 6.636, 15.243], [2.638, 1.644, 16.045], [6.166, 0.308, 14.112], [8.012, 5.067, 13.406], [7.662, 8.647, 16.863], [7.074, 1.702, 17.045], [0.888, 3.721, 14.142], [7.163, 7.421, 17.092], [1.752, 7.056, 16.502], [2.431, 0.956, 13.933], [9.602, 3.541, 17.712]]}, "structure_after_r2SCAN": {"cell_angstrom": [10.5, 10.5, 29.0], "elements": "Si Si Si Si O Si O O O O O O O O Si O Si O O O O Si Si O Si O Si Si O Si O Si O O Si O O Si Si O Si O O O Si O Si O O O O O O O O Si O O O Si O O O O O O Si O O O Si O O O O Hf Hf Hf O O Hf O Hf O Hf O O Hf O O Hf Hf O O Hf Hf O O Hf Hf O O O O Hf O O Hf O Hf O O Hf O O O O O O O Hf O O O O Hf Hf O O O O O Hf Hf O O O O O O O O Hf Hf O O O B O O O Y O O Y Y Y O O Y B Y O O", "tags": "10110101010010101001100110010000001010010001110011011111001011010101111012222222211112211112212111111122111221212121221211121121221112221212222211111111111111111111", "positions_angstrom": [[4.719, 7.899, 15.375], [0.029, 0.477, 6.212], [5.344, 1.078, 10.968], [1.335, 1.166, 9.869], [0.359, 4.674, 5.572], [9.57, 2.754, 11.018], [9.82, 3.483, 7.595], [9.228, 1.258, 11.577], [0.684, 6.24, 7.782], [3.648, 8.776, 16.239], [0.181, 1.954, 5.56], [3.672, 9.9, 7.864], [9.942, 7.664, 9.898], [10.15, 7.222, 5.583], [4.581, 3.868, 9.508], [7.643, 7.976, 5.661], [10.3, 6.232, 9.148], [6.54, 6.491, 7.459], [8.519, 3.264, 5.292], [4.885, 10.398, 10.01], [5.78, 7.099, 16.349], [5.299, 6.483, 8.471], [2.772, 0.63, 7.262], [4.532, 0.946, 12.395], [8.324, 0.016, 11.179], [7.267, 3.893, 7.514], [9.726, 9.904, 8.733], [2.128, 5.142, 11.041], [4.418, 3.445, 7.963], [9.18, 8.419, 6.088], [9.658, 9.838, 5.412], [4.358, 3.107, 6.393], [4.987, 6.878, 5.381], [2.139, 1.494, 8.49], [2.944, 0.358, 12.509], [1.559, 10.446, 6.42], [3.072, 9.218, 12.464], [0.732, 6.16, 6.152], [6.57, 6.749, 5.871], [5.133, 7.955, 9.147], [3.713, 6.039, 6.043], [9.44, 8.628, 7.707], [3.912, 6.239, 7.647], [5.258, 2.574, 10.337], [4.094, 9.199, 9.252], [2.787, 6.612, 11.426], [8.556, 4.02, 8.469], [9.779, 0.637, 7.656], [6.806, 0.557, 11.594], [9.008, 6.622, 12.18], [2.232, 6.563, 5.65], [0.46, 2.474, 10.218], [5.5, 5.241, 9.53], [8.819, 9.182, 11.982], [8.464, 3.209, 9.876], [9.743, 7.835, 11.522], [7.074, 5.351, 5.221], [8.817, 5.601, 8.792], [9.547, 3.705, 12.295], [9.993, 3.36, 5.983], [0.736, 5.429, 10.199], [2.331, 0.889, 11.102], [3.708, 4.437, 5.695], [0.492, 10.256, 9.681], [3.584, 1.677, 6.304], [1.889, 4.319, 12.348], [7.146, 3.866, 5.889], [3.156, 4.288, 10.095], [2.737, 8.72, 9.988], [8.369, 10.13, 9.616], [2.325, 8.157, 11.473], [5.812, 2.971, 5.659], [5.328, 0.22, 17.682], [0.613, 6.619, 23.475], [7.617, 6.619, 23.468], [4.116, -0.0, 21.997], [5.866, 2.665, 23.098], [7.616, 0.002, 21.999], [5.866, 4.135, 21.705], [9.368, 6.664, 21.512], [9.365, 2.664, 23.104], [5.514, 8.792, 14.29], [3.688, 9.42, 18.176], [2.994, 3.653, 15.1], [9.112, 1.831, 19.422], [5.867, 6.663, 21.512], [9.366, 4.135, 21.714], [0.826, 4.235, 18.237], [8.27, 0.392, 14.648], [4.167, 5.292, 19.878], [8.975, 1.886, 15.963], [7.616, 5.25, 21.995], [7.612, 3.812, 23.525], [4.669, 2.734, 19.28], [0.616, 5.252, 22.0], [9.064, 5.297, 16.217], [7.31, 2.797, 19.3], [9.468, 8.423, 19.032], [2.21, 1.582, 19.388], [5.932, 1.229, 19.435], [0.406, 5.462, 15.268], [5.904, 4.58, 13.99], [2.362, 1.416, 21.515], [2.365, 9.388, 21.714], [9.189, 6.542, 19.319], [4.914, 1.185, 15.563], [2.236, 2.865, 17.822], [0.614, 0.002, 22.001], [5.868, 1.412, 21.515], [5.827, 4.377, 19.063], [2.362, 6.666, 21.517], [0.487, 2.803, 19.664], [4.116, 5.251, 21.996], [5.488, 4.437, 17.144], [4.118, 6.617, 23.47], [8.334, 6.523, 14.82], [9.365, 9.387, 21.709], [4.117, 3.81, 23.523], [3.959, 0.224, 19.83], [5.867, 9.384, 21.708], [4.597, 4.779, 15.394], [7.731, 0.34, 19.878], [7.589, 5.398, 19.86], [0.615, 1.37, 23.475], [0.627, 5.564, 19.864], [0.201, 9.585, 18.096], [2.366, 2.664, 23.101], [10.295, 6.049, 17.636], [7.614, 9.061, 23.525], [0.613, 9.062, 23.526], [4.242, 7.888, 19.18], [0.384, 2.026, 15.405], [2.744, 6.642, 19.428], [2.364, 7.914, 23.102], [4.116, 9.059, 23.524], [0.616, 3.812, 23.528], [0.162, 8.765, 16.163], [7.616, 1.369, 23.474], [2.166, 0.288, 17.739], [4.115, 1.368, 23.47], [2.366, 4.137, 21.712], [9.365, 1.415, 21.518], [5.866, 7.913, 23.098], [9.365, 7.913, 23.098], [0.769, 8.211, 11.988], [0.642, 0.219, 19.826], [1.832, 8.25, 18.34], [5.765, 1.06, 16.649], [2.389, 5.616, 17.726], [9.548, 0.798, 17.681], [8.694, 3.703, 14.946], [8.904, 8.718, 14.918], [7.779, 6.457, 17.493], [3.737, 6.628, 14.968], [2.56, 1.655, 15.883], [6.151, 0.284, 14.035], [7.894, 5.043, 13.261], [7.57, 8.65, 16.516], [6.96, 1.657, 16.735], [0.782, 3.736, 14.011], [7.068, 7.432, 16.795], [1.657, 7.051, 16.254], [2.316, 0.91, 13.822], [9.494, 3.526, 17.492]]}, "run_times": ["melt and quench of 2 cells with the learned potential PET-MAD, 64 runs (164 atoms): 1,966 to 5,581 s each on 4 vCPUs (AMD EPYC, Intel Xeon).", "r²SCAN relaxation, 127 runs (164 atoms): 121 to 955 s each on 16 vCPUs (AMD EPYC, Intel Xeon).", "HSE06 single point, 4 runs (164 atoms): 541 to 671 s each on 16 vCPUs (AMD EPYC)."]}